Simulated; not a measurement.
{"formula": "Ni3(O2)4", "space_group": "R-3", "property": "relaxed structure and formation energy", "method": {"name": "r²SCAN", "program": "dft", "known_error": "On oxides and halides in our tests, it missed measured formation enthalpies by 0.07 eV per atom and volumes by 1% on average. Its competing phases and elements may have used one too. Put on one zero, their energies agreed within 0.13 meV per atom in nine of ten, but about one magnetic run in fifty ended in another state."}, "notes": ["A learned potential took the relaxation's first steps, and DFT finished it. No distortion of lower symmetry was looked for, except any that an order of spins or orbitals brings, so the crystal may be unstable against one.", "The hull is built from a list of measured and predicted phases of these elements, in the same method. Most of those were relaxed by a learned potential and then loosely by DFT, which in a few left the potential's cell as it was.", "In our tests the cohesive energies of 22 transition metals missed by 0.4 eV per atom on average, and a compound carries its elements' errors in proportion.", "The states at the Fermi level are averaged over about 0.1 eV.", "A label such as O1 counts that element's sites, in the structure's order.", "Our list of phases has no other structure of this formula, so none was compared.", "Without a U, r²SCAN can turn an insulating oxide or halide with moments into a metal.", "r²SCAN can give a metal moments that are too large, or that the real one lacks, and can choose the wrong order."], "caution": "Some of these results are doubtful; see the notes after them.", "values": {"formation_energy_eV_per_atom": -0.556, "energy_above_hull_meV_per_atom": 182, "cohesive_energy_eV_per_atom": 3.89, "band_gap_eV": 0.0, "states_at_fermi_level_per_eV_per_atom": 0.3, "unenhanced_sommerfeld_coefficient_mJ_per_K2_per_mol_of_atoms": 0.71, "density_g_per_cm3": 5.02, "volume_Å3_per_atom": 9.14, "magnetic_order": "ferrimagnetic", "kind_of_order_is_decided_in_this_method": true, "net_moment_μB_per_formula_unit": 1.16, "dimensions_of_bonding": 3, "is_polar": false, "nearest_neighbours_Å": {"O–O": 1.4, "Ni–O": 1.97}, "neighbours": {"Ni": "6 O (4 at 1.97 and 2 at 2.00 Å) [NiO₆ octahedron]", "O1": "1 O at 1.46 Å and 3 Ni at 2.00 Å", "O2": "1 O at 1.40 Å and 2 Ni at 1.97 Å"}, "shortest_distances_of_other_pairs_Å": {"Ni–Ni": 3.27}, "lowest_mixture_of_other_formulas": [{"formula": "Ni2O3", "space_group": "R-3c", "share_of_atoms": 0.682, "formation_energy_eV_per_atom": -1.069, "structure_is_by_analogy": true}, {"formula": "O2", "space_group": "C2/m", "share_of_atoms": 0.318, "formation_energy_eV_per_atom": -0.028, "structure_is_from": "the Materials Project"}], "energy_above_that_mixture_meV_per_atom": 182}, "structure": {"cell": {"a": 6.619, "c": 7.949}, "sites": [["Ni", "9d", 0.5, 0, 0.5], ["O", "6c", 0, 0, 0.0917], ["O", "18f", 0.0493, 0.4332, 0.026]], "relaxed_in": "r²SCAN", "before_relaxation": {"source": "a calculated one from the Open Quantum Materials Database", "space_group": "R-3", "cell": {"a": 6.628, "c": 8.048}, "sites": [["Ni", "9d", 0.5, 0, 0.5], ["O", "6c", 0, 0, 0.0909], ["O", "18f", 0.051, 0.4359, 0.0265]]}}, "notes_on_the_results": {"notes": ["The formation energy is relative to ferromagnetic fcc Ni and O₂ molecules.", "In its magnetic order, a distortion strains the crystal by up to 0.2%, which is averaged out in the structure that is given."]}, "run_times": {"relaxation_and_ground_state": ["The learned potential PET-OMat, first guess at the structure, which DFT may not use (11 atoms): 11 s on 4 vCPUs (AMD EPYC).", "r²SCAN single point, 13 runs: from 5 s (11 atoms, 250 k-points, light settings) to 2.9 min (11 atoms, 896 k-points, spin-polarised) on 4 vCPUs, summing to 8.7 min.", "r²SCAN relaxation (11 atoms, 432 k-points, spin-polarised, 6 steps): 20 s on 4 vCPUs (AMD EPYC 9R45).", "r²SCAN relaxation (11 atoms, 432 k-points, spin-polarised, 5 steps): 4 s on one H100 GPU.", "r²SCAN single point with band energies, 2 runs (11 atoms, 896 k-points, bands at 507 k-points, spin-polarised): 4 s each on one H100 GPU.", "Together these used 37 vCPU-minutes and 13 s of an H100."]}}